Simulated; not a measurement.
{"formula": "AgGaO(SO4)", "space_group": "C2/c", "property": "relaxed structure and formation energy", "method": {"name": "r²SCAN", "program": "dft", "known_error": "On oxides and halides in our tests, it missed measured formation enthalpies by 0.07 eV per atom and volumes by 1% on average. Its competing phases and elements may have used any of our builds. Put on one zero, their energies agreed within 0.13 meV per atom in nine of ten, but about one magnetic run in fifty ended in another state."}, "notes": ["A learned potential took the relaxation's first steps, and DFT finished it. No distortion of lower symmetry was looked for, except any that an order of spins or orbitals brings, so the crystal may be unstable against one.", "The hull is built from a list of measured and predicted phases of these elements, in the same method. Most of those were relaxed by a learned potential and then loosely by DFT, which in a few left the potential's cell as it was.", "In our tests the cohesive energies of 22 transition metals missed by 0.4 eV per atom on average, and a compound carries its elements' errors in proportion.", "A label such as O1 counts that element's sites, in the structure's order.", "Our list of phases has no other structure of this formula, so none was compared.", "r²SCAN puts Cu's and Ag's filled d levels too high, so such a compound's gap is typically 0.8 to 1.5 eV too narrow, and can close."], "values": {"formation_energy_eV_per_atom": -1.365, "energy_above_hull_meV_per_atom": 73, "cohesive_energy_eV_per_atom": 4.22, "band_gap_eV": 2.58, "gap_is_direct": false, "least_direct_gap_eV": 2.69, "density_g_per_cm3": 5.16, "volume_Å3_per_atom": 11.66, "magnetic_order": "none", "dimensions_of_bonding": 3, "is_polar": false, "nearest_neighbours_Å": {"S–O": 1.48, "Ga–O": 1.79, "Ag–O": 2.3}, "neighbours": {"Ag": "7 O at 2.30 to 2.63 Å [2 more O at 3.06 Å]", "Ga": "6 O (2 at 1.79, 2 at 2.12 and 2 at 2.24 Å, the nearest two 180° apart)", "S": "4 O (2 at 1.48 and 2 at 1.49 Å)", "O1": "2 Ga at 1.79 Å (139° apart) and 1 Ag at 2.30 Å", "O2": "1 S at 1.49 Å, 1 Ga at 2.12 Å (S–O–Ga 129°) and 2 Ag at 2.56 and 2.63 Å", "O3": "1 S at 1.48 Å, 1 Ga at 2.24 Å (S–O–Ga 143°) and 1 Ag at 2.52 Å"}, "shortest_distances_of_other_pairs_Å": {"Ga–Ga": 3.36, "Ag–Ga": 3.37, "Ag–Ag": 3.99}, "lowest_mixture_of_other_formulas": [{"formula": "AgGa(SO4)2", "space_group": "C2/m", "share_of_atoms": 0.5, "formation_energy_eV_per_atom": -1.432, "structure_is_from": "the Materials Project"}, {"formula": "Ag2SO4", "space_group": "Fddd", "share_of_atoms": 0.292, "formation_energy_eV_per_atom": -0.986, "structure_is_from": "the Materials Project"}, {"formula": "Ga2O3", "space_group": "C2/m", "share_of_atoms": 0.208, "formation_energy_eV_per_atom": -2.087, "structure_is_from": "the Materials Project"}], "energy_above_that_mixture_meV_per_atom": 73}, "structure": {"cell": {"a": 6.887, "b": 8.817, "c": 6.715, "beta": 113.78}, "sites": [["Ag", "4e", 0, 0.3317, 0.25], ["Ga", "4a", 0, 0, 0], ["S", "4e", 0, 0.6816, 0.25], ["O", "4e", 0, 0.0709, 0.25], ["O", "8f", 0.0926, 0.2205, 0.6299], ["O", "8f", 0.1667, 0.4166, 0.9059]], "relaxed_in": "r²SCAN", "before_relaxation": {"source": "a calculated one from the Alexandria database", "space_group": "C2/c", "cell": {"a": 7.097, "b": 8.919, "c": 6.793, "beta": 113.71}, "sites": [["Ag", "4e", 0, 0.3315, 0.25], ["Ga", "4a", 0, 0, 0], ["S", "4e", 0, 0.6806, 0.25], ["O", "4e", 0, 0.0713, 0.25], ["O", "8f", 0.0878, 0.2215, 0.6274], ["O", "8f", 0.165, 0.4171, 0.9019]]}}, "notes_on_the_results": {"notes": ["Through its 7 O, Ag shares edges with 2 Ag, 4 Ga and 1 S, and corners with 4 S. Through its 6 O, Ga shares edges with 4 Ag, and corners with 2 Ga (Ga–O–Ga 139°) and 4 S. Through its 4 O, S shares an edge with 1 Ag, and corners with 4 Ag and 4 Ga.", "The formation energy is relative to fcc Ag, α-Ga, orthorhombic S₈ and O₂ molecules.", "No moments survive from a start with parallel spins.", "The band gap is indirect, from the zone-boundary point k = (0, 1, 0) to Γ. The least direct gap lies at Γ. Here k is in the reciprocal axes of the conventional cell."]}, "run_times": {"relaxation_and_ground_state": ["The learned potential PET-MAD, first guess at the structure, which DFT may not use (16 atoms): 17 s on 4 vCPUs (AMD EPYC).", "r²SCAN single point (16 atoms, 48 k-points, spin-polarised): 12 s on 4 vCPUs (AMD EPYC).", "r²SCAN single point (16 atoms, 245 k-points): 9 s on 16 vCPUs (AMD EPYC).", "r²SCAN relaxation (16 atoms, 48 k-points, 6 steps): 7 s on 16 vCPUs (AMD EPYC).", "r²SCAN single point with band energies (16 atoms, 48 k-points, bands at 105 k-points): 8 s on 16 vCPUs (AMD EPYC).", "r²SCAN single point with band energies (16 atoms, 48 k-points, bands at 10 k-points): 8 s on 4 vCPUs (AMD EPYC).", "Together these used 8.9 vCPU-minutes."]}}